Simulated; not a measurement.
{"formula": "BaCa2Zn2Si2", "space_group": "R-3m", "property": "optical response and colour of a metal", "method": {"name": "r²SCAN", "program": "dft", "known_error": "In our tests on 21 metals, its reflectance near 633 nm missed the measured one by 4 percentage points in the median, but by 19 to 28 in copper, TiN and AuAl₂, and in an earlier test by 38 in VN."}, "notes": ["The spectrum is that of independent particles, without local fields or spin–orbit coupling. The free electrons' damping isn't calculated, but taken as 0.1 eV. The transitions between bands are smeared by 0.1 eV, and their lifetimes, which would smooth peaks and dips, are left out.", "A reflectance is a flat surface's at normal incidence, and the colour is that of its mirror reflection in daylight. They and ε are means over polarisations. The film is free-standing and has that mean ε, and the sunlight is AM1.5G. The sphere is far smaller than the wavelength, and a value for a range is a mean over photon energy. The dip is the lowest clear local minimum from 390 to 750 nm, and its place is only rough.", "The lowest plasmon is taken as the first energy at which ε₁ rises through zero with an ε₂ under 2, or under 5 if that zero is sharp. The strongest peak of energy loss can lie far higher. Over 8 eV ε₁ often grazes zero, so the plasmon can be many eV wide, and another zero could have counted. Its energy hasn't been tested against measurement."], "values": {"unscreened_plasma_energy_of_free_electrons_eV": 2.8, "least_unscreened_plasma_energy_over_polarisations_eV": 1.33, "polarisation_of_plasmon_and_onset": "across c", "lowest_plasmon_eV": 11.92, "interband_onset_eV": null, "reflectance_percent": {"450 nm": 51, "550 nm": 46, "633 nm": 41, "650 nm": 39}, "permittivity_at_633_nm": {"ε1": 17, "ε2": 14}, "dip_in_reflectance": {"wavelength_nm": 730, "reflectance_percent": 34}, "interband_ε2": {"0.5 eV": 25, "0.75 eV": 13, "1 eV": 9.6, "1.25 eV": 12, "1.5 eV": 3.9, "2 eV": 15, "3 eV": 12, "5 eV": 5.5}, "colour_CIELAB": {"L*": 73, "a*": -3, "b*": -5, "C*": 6}, "sunlight_absorbed_by_an_opaque_piece_percent": 55, "daylight_through_a_10_nm_film_percent": 23, "width_of_hyperbolic_range_eV": 0.16, "absorption_of_a_small_sphere_in_water_um2_per_um3": {"400 to 700 nm": 11, "700 to 1350 nm": 6.4}, "mean_interband_ε2_from_800_to_2500_nm": 12}, "structure": {"cell": {"a": 4.435, "c": 29.979}, "sites": [["Ba", "3a", 0, 0, 0], ["Ca", "6c", 0, 0, 0.1341], ["Zn", "6c", 0, 0, 0.4171], ["Si", "6c", 0, 0, 0.2504]], "relaxed_in": "r²SCAN", "starting_structure": "a calculated one from the Alexandria database"}, "ground_state": {"method": "r²SCAN", "program": "dft", "energy_above_hull_meV_per_atom": 104, "magnetic_order": "none"}, "notes_on_the_results": {"notes": ["The free electrons' plasma energy is 2.80 eV (3.3 across c and 1.3 along c). The plasmon is given for light polarised across c, where the crystal conducts best. That polarisation's ε₁ first rises through zero at 0.85 eV, but with an ε₂ of 4.4 that is too damped to count as a plasmon. With such a loss a zero counts only if its width is under a fifth of its energy, and this one's width is 0.18 eV, which depends on the assumed damping. The lowest zero that is sharp, or has little loss, is the plasmon at 11.92 eV. By axis, the lowest plasmons are: none under 8 eV (a zero at 0.85 eV is too damped) across c and 1.66 eV (a zero at 0.16 eV is too damped) along c.", "Up to 8 eV, the mean ε₂ of the transitions between bands has local peaks of 24 at 0.6 eV and 22 at 2.5 eV. For light polarised across c, the ε₂ of the transitions between bands is already over 1 at 0.3 eV, the lowest energy that is looked at, so no onset is given. A clear window, in which it stays under 1 just above the plasmon, is looked for only where the plasmon lies under 5 eV.", "At 633 nm, by axis, ε is 23 + 19i across c and 6.3 + 4.0i along c. Depending on the polarisation, it reflects 50% across c and 23% along c, a contrast of 26 points by the unrounded values.", "Between 0.5 and 5 eV, a small sphere of it in water absorbs with its most prominent peak at 1.58 eV, where its cross-section for each volume is 19 μm² per μm³ and ε is −2.9 + 3.1i for the polarisation that absorbs most. By 5 eV that cross-section has risen further, to 90. The sphere's plasmon needs ε₁ near −3.5 and a small ε₂.", "From 1.41 eV to 1.57 eV the crystal is hyperbolic: ε₁ is negative for one polarisation and positive for another, and in both larger in size than ε₂. The loss matters least at 1.52 eV, where ε is 15 + 3.7i across c and −6.1 + 4.2i along c. Its lower end is set by the negative ε₁, and just beyond it ε is −12 + 12i along c. Its upper end is set by the negative ε₁, and just beyond it ε is −2.9 + 3.1i along c."]}, "run_times": {"this_property": ["r²SCAN single point with independent-particle optics (7 atoms, 432 k-points, 95 bands, k·p interpolation between the k-points): 55 s on 4 vCPUs (Intel Xeon)."]}}